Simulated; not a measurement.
{"title": "The residual resistivity of Zr4Al3 (space group P6/mmm) with Zr on sites of Al, 6.2 for each 100 of all its sites, which is 14% of its Al sites", "composition, at.%": {"Zr": 63.3, "Al": 36.7}, "the perfect crystal": "Zr4Al3 (space group P6/mmm), P6/mmm (191)", "series": ["The residual resistivity of Zr4Al3 (space group P6/mmm) with Zr on sites of Al", "The residual resistivity of Zr4Al3 (space group P6/mmm) with defects, about 6 for each 100 of all the crystal's sites", "The residual resistivity of aluminides with the other element on sites of Al, about 6 for each 100 of all the crystal's sites"], "method": "The Kubo–Greenwood formula, summed by our own script on the levels and velocities of plane-wave PAW DFT in VASP 6.6.1, in r²SCAN, PBEsol and LDA, all on structures that PBEsol relaxed at 400 eV on 2×2×2 k-points. Each method has one self-consistent run on each cell, on 8 other inequivalent k-points, at 400 eV, with a Gaussian smearing of 0.1 eV and the PBE PAW datasets Al and Zr_sv. The runs have no spin, and no moments were tried. A periodic cell conducts perfectly by itself, so each one's conductivity, as a mean over directions, was summed with an added scattering rate η of 0.1 to 0.5 eV (a Lorentzian's half width), and fitted to 1/(ρ + aη) + cη. The result is the cells' mean ρ, and the extrapolation is our own. The atoms are at rest, so it leaves out phonons, as well as grain boundaries, surfaces, spin–orbit coupling and localisation beyond the cell.", "structures found by": "Three supercells of different shapes each had 120 Zr and 90 Al sites. In each, 13 random Al atoms were replaced by Zr. Each cell was shaken and relaxed on the learned potential PET-MAD, and PBEsol then relaxed its atoms and its cell. The disorder is frozen in, and wasn't annealed. We didn't calculate whether the crystal would hold so much, or would hold it in this form, so a real film may instead have other defects, clusters or a second phase.", "our tests": "We compared about 680 of our results with about 3 defects for each 100 sites, in PBEsol, with the dilute limit by another method and program, which they needn't match exactly. In hosts with ample carriers, about 530 defects with no spin gave a median of 0.99 times that limit, with four fifths between 0.78 and 1.22 times, and all between 0.3 and 2.5. Another 70 weak scatterers, whose limit is under 5 µΩ·cm, gave 0.8 to 2.3 times, and 34 that were run with spin 0.2 to 1.9. In semimetals and other hosts with few carriers, 46 gave 0.1 to 3.3 times. That leaves out the cases that we call unresolved and ten whose guests lay in another place, and no larger amount was compared. The functionals share these errors, so their spread is no bound on them.", "lab check": "This method narrowly passed its lab check on crystals. r²SCAN (or PBEsol, for three with moments) was off by a factor of 1.32 on average, where our limit for passing is 1.35, against the measured residual resistivities of 21 crystals with 2 to 26% of vacancies or solutes. It gave 0.6 to 1.3 times the measured value, but 3.5 times for one nitride whose perfect crystal is unstable. It put in the right order all ten pairs that differ only in amount, and whose measured values differ by over 20%. None had interstitials or exchanged atoms, and none was of NiAl, TiN, Ru, Mo, Rh or Ir.", "results": {"r²SCAN": {"the residual resistivity, in µΩ·cm": 118, "the same from each cell alone, µΩ·cm": [114, 120, 121], "the same from η of 0.2 to 0.6 eV, µΩ·cm": 121, "the same for the perfect crystal, which should give zero, µΩ·cm": 4.9, "states at the Fermi level, per eV and atom": 0.71, "the perfect crystal's states there": 0.46}, "PBEsol": {"the residual resistivity, in µΩ·cm": 112, "the same from each cell alone, µΩ·cm": [110, 112, 114], "the same from η of 0.2 to 0.6 eV, µΩ·cm": 114, "the same for the perfect crystal, which should give zero, µΩ·cm": 5.9, "states at the Fermi level, per eV and atom": 0.79, "the perfect crystal's states there": 0.54}, "LDA": {"the residual resistivity, in µΩ·cm": 110, "the same from each cell alone, µΩ·cm": [109, 110, 111], "the same from η of 0.2 to 0.6 eV, µΩ·cm": 113, "the same for the perfect crystal, which should give zero, µΩ·cm": 5.9, "states at the Fermi level, per eV and atom": 0.79, "the perfect crystal's states there": 0.55}}, "the methods' range, as % of their mean": 7, "the resistivity over the number of defects for each 100 of all the sites, µΩ·cm": {"r²SCAN": 19, "PBEsol": 18, "LDA": 18}, "the relaxed cells, in PBEsol": {"density, g/cm³": 5.69, "the perfect crystal's density, g/cm³": 5.49, "swelling over the perfect crystal with as many sites, % by volume (unsure by 0.5 points or more)": 2.6, "the largest principal strain of any cell against the perfect crystal, at equal volumes, % (unsure by up to 2 points)": 0.9, "rms move of the atoms from their sites, Å": 0.06, "shortest and typical distance from an atom of the first element to the nearest of the second, Å": {"Al–Al": [2.61, 2.69], "Al–Zr": [2.71, 2.88], "Zr–Zr": [2.53, 2.93]}}, "the first cell": {"vectors, Å": [[-13.67, 4.724, -0.006], [2.731, 4.736, -16.058], [-8.21, -14.19, -5.35]], "atoms, Å": [["Al", -17.77, -7.08, -5.36], ["Al", -13.71, -9.45, -5.34], ["Al", -15.07, -7.08, -5.35], ["Al", -12.33, -7.07, -10.72], ["Al", -8.19, -9.46, -10.72], ["Al", -9.56, -7.1, -10.72], ["Al", -12.39, -7.12, -5.36], ["Al", -15.08, -2.38, -16.06], ["Al", -10.93, -4.79, -16.04], ["Al", -15.06, -2.36, -10.71], ["Al", -10.97, -4.77, -10.72], ["Al", -12.37, -2.38, -10.7], ["Al", -15.05, -2.35, -5.37], ["Al", -12.34, -2.32, -5.38], ["Al", -6.84, -7.13, -16.05], ["Al", -16.43, -4.75, -16.06], ["Al", -17.78, -2.39, -16.06], ["Al", -6.82, -7.11, -10.72], ["Al", -16.43, -4.72, -10.71], ["Al", -17.78, -2.38, -10.72], ["Al", -6.75, -7.06, -5.36], ["Al", -16.41, -4.72, -5.36], ["Al", -17.75, -2.35, -5.37], ["Al", -9.53, -2.5, -16.04], ["Al", -5.48, -4.76, -16.04], ["Al", -6.83, -2.44, -16.03], ["Al", -5.45, -4.75, -10.71], ["Al", -6.78, -2.38, -10.7], ["Al", -9.53, -2.31, -5.37], ["Al", -5.41, -4.73, -5.36], ["Al", -6.79, -2.38, -5.36], ["Al", -12.35, 2.37, -16.08], ["Al", -8.16, 0.02, -10.68], ["Al", -9.48, 2.34, -10.67], ["Al", -12.31, 2.38, -5.35], ["Al", -8.21, -0.04, -5.36], ["Al", -9.6, 2.38, -5.35], ["Al", -4.12, -2.43, -16.04], ["Al", -13.75, 0.03, -16.08], ["Al", -15.03, 2.32, -16.07], ["Al", -4.11, -2.38, -10.7], ["Al", -13.71, -0.02, -10.7], ["Al", -1.43, -2.36, -10.7], ["Al", -4.07, -2.4, -5.36], ["Al", -13.67, 0.01, -5.36], ["Al", -15.03, 2.37, -5.36], ["Al", -6.76, 2.38, -16.06], ["Al", -4.11, 2.41, -16.05], ["Al", -6.8, 2.35, -10.69], ["Al", -2.77, 0.01, -10.7], ["Al", -4.09, 2.38, -10.7], ["Al", -2.71, -0.04, -5.35], ["Al", -9.62, 7.12, -16.07], ["Al", -5.42, 4.7, -16.05], ["Al", -17.76, -7.07, -16.05], ["Al", -5.43, 4.74, -10.7], ["Al", -15.03, -7.1, -16.05], ["Al", -17.79, -7.07, -10.71], ["Al", -13.69, -9.36, -10.72], ["Al", -15.06, -7.07, -10.72], ["Al", -1.34, 2.4, -16.05], ["Al", -10.96, 4.76, -16.08], ["Al", -12.29, 7.11, -16.07], ["Al", -1.39, 2.4, -10.7], ["Al", 1.33, 2.42, -10.7], ["Al", -9.56, -11.82, -10.7], ["Al", -10.96, 4.75, -5.35], ["Al", -6.85, -11.81, -10.71], ["Al", -9.61, -11.86, -5.33], ["Al", -19.17, -9.41, -5.36], ["Al", -20.49, -7.11, -5.35], ["Al", -12.28, -7.08, -21.39], ["Al", 0.0, 4.73, -16.05], ["Al", -12.34, -11.85, -5.34], ["Al", -12.3, -7.12, -16.06], ["Al", -8.21, -9.46, -16.05], ["Al", -9.58, -7.12, -16.05], ["Zr", -13.67, -4.67, -20.03], ["Zr", -13.7, -4.78, -17.44], ["Zr", -13.71, -1.56, -18.76], ["Zr", -10.97, -3.18, -18.73], ["Zr", -10.91, -9.4, -9.33], ["Zr", -11.07, -9.5, -6.75], ["Zr", -10.97, -6.37, -8.07], ["Zr", -8.19, -7.85, -8.07], ["Zr", -8.31, -4.78, -19.99], ["Zr", -8.2, -4.81, -17.42], ["Zr", -8.25, -1.57, -18.69], ["Zr", -5.44, -3.23, -18.69], ["Zr", -8.27, -9.43, -5.43], ["Zr", -9.57, -7.06, -5.1], ["Zr", -13.7, -4.78, -14.67], ["Zr", -13.72, -4.73, -12.1], ["Zr", -13.73, -1.57, -13.38], ["Zr", -10.96, -3.17, -13.37], ["Zr", -12.28, -2.34, -16.05], ["Zr", -13.72, -4.74, -9.33], ["Zr", -13.75, -4.71, -6.78], ["Zr", -13.72, -1.57, -8.03], ["Zr", -10.96, -3.13, -8.07], ["Zr", -13.72, -4.7, -4.03], ["Zr", -11.01, 0.0, -17.52], ["Zr", -13.72, -1.54, -2.71], ["Zr", -10.93, -3.13, -2.74], ["Zr", -10.9, -4.73, -5.48], ["Zr", -5.48, -9.45, -14.66], ["Zr", -19.14, -4.74, -12.1], ["Zr", -5.47, -6.32, -13.38], ["Zr", -16.43, -3.17, -13.38], ["Zr", -5.47, -9.45, -9.32], ["Zr", -19.08, -4.72, -6.76], ["Zr", -5.44, -6.29, -8.05], ["Zr", -16.42, -3.15, -8.04], ["Zr", -19.08, -4.72, -3.96], ["Zr", -2.79, -4.75, -17.45], ["Zr", -5.46, -6.32, -2.68], ["Zr", -13.69, 1.59, -18.77], ["Zr", -8.18, -4.81, -14.65], ["Zr", -8.18, -4.77, -12.1], ["Zr", -8.16, -1.6, -13.35], ["Zr", -5.45, -3.2, -13.36], ["Zr", -8.16, -4.79, -9.34], ["Zr", -8.06, -4.68, -6.77], ["Zr", -8.15, -1.58, -8.03], ["Zr", -5.44, -3.17, -8.03], ["Zr", -9.58, -2.36, -10.7], ["Zr", -8.1, -4.64, -3.98], ["Zr", -5.5, -0.04, -17.45], ["Zr", -8.15, -1.58, -2.7], ["Zr", -5.46, -3.13, -2.69], ["Zr", -11.02, 0.0, -14.63], ["Zr", -10.94, 0.01, -12.05], ["Zr", -10.96, 3.17, -13.42], ["Zr", -8.13, 1.59, -13.35], ["Zr", -8.26, -0.01, -16.06], ["Zr", -9.55, 2.32, -16.06], ["Zr", -10.93, -0.02, -9.27], ["Zr", -10.96, 0.03, -6.73], ["Zr", -10.94, 3.17, -8.0], ["Zr", -8.16, 1.58, -8.01], ["Zr", -12.31, 2.42, -10.72], ["Zr", -10.95, 0.02, -3.98], ["Zr", -10.94, 0.01, -1.42], ["Zr", -10.98, 3.18, -2.7], ["Zr", -8.19, 1.55, -2.68], ["Zr", -2.77, -4.76, -14.66], ["Zr", -2.75, -4.74, -12.11], ["Zr", -2.76, -1.6, -13.37], ["Zr", -13.72, 1.56, -13.39], ["Zr", -2.76, -4.75, -9.31], ["Zr", -16.37, 0.01, -6.75], ["Zr", -2.74, -1.57, -8.03], ["Zr", -13.71, 1.57, -8.01], ["Zr", -16.37, -0.01, -3.98], ["Zr", -13.65, 4.75, -17.47], ["Zr", -2.72, -1.57, -2.67], ["Zr", -13.69, 1.59, -2.7], ["Zr", -5.49, -0.04, -14.64], ["Zr", -5.44, 0.02, -12.07], ["Zr", -5.44, 3.17, -13.34], ["Zr", -2.73, 1.61, -13.36], ["Zr", -2.76, -0.01, -16.05], ["Zr", -5.44, 0.0, -9.34], ["Zr", -5.46, -0.12, -6.77], ["Zr", -5.47, 3.18, -8.05], ["Zr", -2.71, 1.57, -8.04], ["Zr", -5.44, -0.13, -3.93], ["Zr", -5.44, 0.0, -1.36], ["Zr", -13.67, -11.01, -7.99], ["Zr", -2.72, 1.56, -2.66], ["Zr", -6.81, 2.36, -5.33], ["Zr", -4.17, 2.35, -5.34], ["Zr", -8.21, 4.74, -14.66], ["Zr", -8.1, 4.73, -12.07], ["Zr", -16.42, -6.3, -18.73], ["Zr", -5.46, 6.29, -13.37], ["Zr", -6.84, 7.09, -16.09], ["Zr", -8.11, 4.74, -9.32], ["Zr", -8.25, 4.8, -6.74], ["Zr", -16.4, -6.3, -13.38], ["Zr", -13.68, -7.84, -13.4], ["Zr", -16.47, -9.39, -9.32], ["Zr", -16.38, -9.4, -6.74], ["Zr", -16.42, -6.3, -8.04], ["Zr", -13.71, -7.87, -8.04], ["Zr", -13.63, 4.75, -14.71], ["Zr", -0.12, 0.07, -12.12], ["Zr", 0.0, 3.17, -13.38], ["Zr", -10.97, 6.35, -13.39], ["Zr", -0.12, 0.07, -9.3], ["Zr", -13.67, 4.73, -6.72], ["Zr", -8.21, -11.03, -13.38], ["Zr", -10.95, 6.34, -8.02], ["Zr", -10.97, 4.71, -10.74], ["Zr", -13.65, 4.74, -3.96], ["Zr", -0.03, 0.03, -1.4], ["Zr", -8.19, -11.05, -8.06], ["Zr", -19.14, -7.86, -8.05], ["Zr", -5.5, -9.45, -20.01], ["Zr", -19.14, -4.73, -17.46], ["Zr", -5.47, -6.34, -18.71], ["Zr", -16.42, -3.15, -18.73], ["Zr", -2.7, 4.75, -14.65], ["Zr", -2.73, 4.73, -12.09], ["Zr", -10.94, -6.32, -18.73], ["Zr", -8.23, -7.89, -18.72], ["Zr", -10.94, -9.46, -14.67], ["Zr", -10.91, -9.41, -12.1], ["Zr", -10.94, -6.35, -13.38], ["Zr", -8.22, -7.9, -13.38]]}, "run_times": ["relaxations with the learned potential PET-MAD, and not DFT, 4 runs (210 atoms): 19 to 410 s each on 4 vCPUs (AMD EPYC, Intel Xeon).", "PBEsol relaxation, in VASP, 8 runs (210 atoms): 717 to 11,229 s each on 32 vCPUs (AMD EPYC, Intel Xeon).", "r²SCAN single point with optical matrix elements, in VASP, 6 runs (210 atoms): 3,980 to 6,832 s each on 32 vCPUs (AMD EPYC, Intel Xeon).", "PBEsol single point with optical matrix elements, in VASP, 6 runs (210 atoms): 3,060 to 11,726 s each on 32 vCPUs (AMD EPYC).", "LDA single point with optical matrix elements, in VASP, 6 runs (210 atoms): 2,971 to 4,228 s each on 32 vCPUs (AMD EPYC, Intel Xeon)."]}